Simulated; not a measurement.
{"formula": "Sc3TaIr4", "space_group": "I4/mmm", "property": "orbital make-up of the electronic states", "method": {"name": "r²SCAN, with Löwdin's projections of the states", "program": "our DFT code", "known_error": "In our tests on 61 crystals, our DFT code and VASP agreed within 0.05 eV on a centre and 1 point on a share nine times in ten, but another choice of orbitals often changes a share by 10 to 60% of itself, and typically moves a centre by 0.1 eV, or by 0.3 for an early metal's d and 0.7 for a metal's p."}, "notes": ["Our DFT code projects the states on free atoms' orbitals, made orthogonal by Löwdin's method, and our own script averages over energy, so counts and shares are approximate.", "A shell's centre is the mean energy of the middle 80% of its filled states, over all its element's atoms, and its marks are the means around their 10% and 90% points. Its count includes its share of the bonds, so a formally empty shell has one too.", "Energies are from the Fermi level, and states are counted down to −12 eV, or −17 for Sc 3d and Ta 5d. A shell may have gaps between its marks, so its centre is a mean and needn't be a level. Weight in a distant band can pull a mark far out, and the centre too.", "Densities of states are of both spins, and are converged to about 5%, except beside narrow peaks and in dips. Those at the Fermi level are averaged over about 0.1 eV, so beside a steep edge they take in its tail.", "The rest of the states lies in shells that aren't named, such as most elements' outer s, or in no orbital, as between the atoms. Most metals' empty p shells aren't projected on, so their neighbours' counts and shares take in part of that weight.", "The d shell of Sc is wide enough to take in part of the neighbours' states, so its weight in the filled states and at the Fermi level can be too high.", "These states are calculated without spin–orbit coupling, which would split Ir 5d and Ta 5d."], "structure": {"cell": {"a": 4.63, "c": 12.358}, "sites": [["Sc", "2a", 0, 0, 0], ["Sc", "4e", 0, 0, 0.2488], ["Ta", "2b", 0, 0, 0.5], ["Ir", "8g", 0, 0.5, 0.1212]], "relaxed_in": "r²SCAN", "starting_structure": "a calculated one from the Alexandria database"}, "values": {"filled_shells": {"Sc 3d": {"electrons_per_atom": 1.9, "centre_eV": -3.33, "lower_mark_eV": -5.5, "upper_mark_eV": -1.1}, "Ta 5d": {"electrons_per_atom": 3.8, "centre_eV": -3.88, "lower_mark_eV": -5.7, "upper_mark_eV": -1.1}, "Ir 5d": {"electrons_per_atom": 8.0, "centre_eV": -3.49, "lower_mark_eV": -5.1, "upper_mark_eV": -1.8}}, "states_at_the_fermi_level_per_eV_per_atom": 0.59, "mean_states_per_eV_per_atom_in_ranges_from_the_fermi_level": {"−1.5 to 0 eV": 0.32, "−0.3 to 0 eV": 0.64, "0 to 0.3 eV": 0.63, "0 to 1.5 eV": 0.99}, "shares_at_the_fermi_level_percent": {"Ir 5d": 46, "Sc 3d": 20, "Ta 5d": 17, "the rest": 17}, "states_at_the_fermi_level_per_eV_per_atom_of_its_element": {"Sc 3d": 0.32, "Ta 5d": 0.79, "Ir 5d": 0.54}}, "ground_state": {"method": "r²SCAN", "program": "our DFT code", "energy_above_hull_meV_per_atom": 73, "magnetic_order": "none"}, "notes_on_the_results": {"notes": ["Within 1.5 eV of the Fermi level the density of states, per eV and atom and averaged over about 0.1 eV, is highest (1.31) at +1.25 eV. Within 1.5 eV of the Fermi level it is lowest (0.11) at −0.60 eV."]}, "run_times": {"this_property": ["Our DFT code, r²SCAN single point with density of states (8 atoms, 8×8×8 k-mesh, 15×15×15 k-mesh for the density of states): 18 s on 16 vCPUs (AMD EPYC)."]}}